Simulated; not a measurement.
{"formula": "YF3", "space_group": "P-3c1", "property": "point defect", "of": {"defect": "interstitial H"}, "method": {"name": "r²SCAN supercell at one k-point, searched from several starting structures in PBEsol, corrected for its size, and set against HSE06's band edges", "program": "VASP 6.6.1, with our DFT code for the band edges and the permittivity, and pydefect 0.10.1 for the correction", "known_error": "This sort of defect wasn't checked systematically, but donors' levels deeper than 0.1 eV were 0.4 eV from measured ones on average, and anion vacancies' 0.6 eV; formation energies were 0.5 eV off for Schottky and Frenkel pairs, nearly all in halides, and a like calculation of neutral oxygen vacancies was 0.8 eV off."}, "notes": ["Charges from +1 to −3 were calculated, in a supercell of 72 atoms whose images lie 9.7 Å apart. There, at one mean-value k-point, away from Γ, VASP relaxed 19 defect structures with PBEsol, and then, with r²SCAN, the best at each charge that the defect held. A relaxation stops, often at its first step in the second functional, once it is predicted to gain under 4 meV more in the first or 8 meV in the second, and that gain is counted. One that runs out of steps may have up to 50 meV left. The size correction (after Kumagai and Oba) uses a static permittivity of 12.5 to 14.4 by axis.", "Only its likeliest places were calculated, so a lower one may have been missed. Only the nearest neighbours are listed, so longer bonds may be left out.", "The remaining notes are on the crystal's structure and ground state.", "A real form can lie above another if it is made at high pressure or temperature. DFT can also misrank two forms, as r²SCAN puts rutile above anatase, and hcp Co above bcc.", "The gap of a halide in r²SCAN is typically 25 to 35% too narrow, by our tests."], "caution": "Some of these results are doubtful; see the notes after them.", "structure": {"cell": {"a": 6.765, "c": 6.95}, "sites": [["Y", "6f", 0.3458, 0, 0.25], ["F", "2a", 0, 0, 0.25], ["F", "4d", "1/3", "2/3", 0.1822], ["F", "12g", 0.0675, 0.3742, 0.9211]], "relaxed_in": "r²SCAN", "starting_structure": "a calculated one from the Materials Project"}, "values": {"stable_charges": null, "transition_levels": null, "formation_energy_with_fermi_level_at_valence_band_top_eV": null, "formation_energy_with_fermi_level_in_mid_gap_eV": null}, "ground_state": {"method": "r²SCAN", "program": "our DFT code", "energy_above_hull_meV_per_atom": 27, "magnetic_order": "none"}, "notes_on_the_results": {"notes": ["The band edges are HSE06's, by our DFT code, 10.0 eV apart. Aligned by the mean electrostatic potential, HSE06's valence-band top lies 1.08 eV below r²SCAN's, and its conduction-band bottom 0.48 eV above r²SCAN's, whose gap is 8.46 eV with the supercell's settings. Unless it is said below, a deep level stays put while those edges move, so its depth changes by that edge's shift.", "The defect's levels aren't settled, since at a charge of −3 the whole cell rearranged. Started from the same rearrangement, the perfect supercell gains nothing that matters in PBEsol, so the rearrangement is the defect's own, and reaches too far for this cell.", "The study goes on without counting those runs of the defect, so none of the numbers below is settled. As the Fermi level rises through the gap, the defect's charge goes from +1 to −1, then −3. (+1/−1) lies 6.27 eV above the valence-band top and 3.75 eV below the conduction-band bottom. It takes more than one electron at once (negative U), and there the charge 0 lies 0.61 eV higher. (−1/−3) lies 9.27 eV above the valence-band top and 0.75 eV below the conduction-band bottom. It takes more than one electron at once, but there the charge −2 lies 0.06 eV higher, so near that a negative U isn't shown. A missing state could only deepen the donor level.", "At a charge of +1, it has 2 F at 1.14 Å. At a charge of −1, it has 2 Y at 2.06 to 2.17 Å and 4 F at 2.17 to 2.50 Å, and one F atom has moved 0.9 Å away from it. At a charge of −3, it has 2 Y at 2.07 to 2.11 Å and 4 F at 2.18 to 2.48 Å, and 3 F atoms have moved 0.7 to 1.0 Å away from it.", "Formation energy, not settled: 1.72 eV with the Fermi level in mid-gap (−3.29 eV at the valence-band top and −2.27 eV at the conduction-band bottom), under the conditions of growth that favour the defect most, with a chemical potential, counted from the element at 0 K, of −0.71 eV for H, in equilibrium with H₂ gas at 1000 K and 1 bar. Steam and other gaseous compounds are counted only as solids at 0 K, so in a crystal that hydrogen reduces easily the true energy is higher. Where the energy is below zero, the defect would form until it had moved the Fermi level. From H₂ gas at 1000 K and 1 bar, whatever else that would form, H⁺ costs −3.29 eV with the Fermi level at the valence-band top.", "At a charge of −3 the defect can capture a hole from the valence-band top, which frees 9.20 eV. Its luminescence isn't settled, since its levels aren't, so these numbers are only for information. The atoms then move, by 10.7 amu^½ Å in mass-weighted distance, and give 1.54 eV to phonons, so the emission peaks at 7.67 eV. Of that relaxation, 0.45 eV is the correction for the cell's size, mostly for the ions' polarisation beyond it. The motion and its forces are only those within the cell. By the forces that set off that motion, the phonons' mean energy is 36 meV, and so the Huang–Rhys factor is 43. That makes the band 0.55 eV wide at half its height in the cold, and 0.71 eV at 300 K. The two states' parabolas cross 9.5 eV up, which is the classical barrier to capture without light. Any error in HSE06's gap passes into these energies. This capture is at the level (−2/−3), 9.20 eV above the valence-band top and 0.81 eV below the conduction-band bottom. That isn't among the levels above, since the state at a charge of −2 misses being stable by 0.06 eV where it comes nearest. In that state, with one unpaired electron and 79% of the atoms' spin on two Y, it has 2 Y at 2.07 to 2.14 Å and 3 F at 2.22 to 2.45 Å, and one F atom has moved 1.1 Å away from it.", "At a charge of −1 and −3 at least one starting structure didn't settle, or rearranged the whole cell, and is left out.", "These further numbers aren't settled. Another state at a charge of −3 isn't counted, since the whole cell rearranged. If it is counted, then by r²SCAN's own states, at +1, 0, −1, −2 and −3, (−1/−3) lies 0.86 eV below the conduction-band bottom.", "The remaining notes are on the crystal's structure and ground state.", "The crystal lies 27 meV per atom above another structure of this formula, a measured one (COD 4124705) in space group Pnma."]}, "run_times": {"this_property": ["Our DFT code, r²SCAN single point (24 atoms, 48 k-points): 8 s on 4 vCPUs (Intel Xeon 6975P-C).", "Our DFT code, HSE06 single point (24 atoms, 18 k-points): 24 s on 16 vCPUs (AMD EPYC).", "Our DFT code, r²SCAN single point with band energies (24 atoms, 5×5×5 k-mesh, bands at 4 k-points): 8 s on 4 vCPUs (AMD EPYC 9R45).", "Our DFT code, r²SCAN DFPT Γ-point phonons, permittivity and Born charges with their ground state (24 atoms, 48 k-points, further k-points of its own for the field's response): 49 s on 16 vCPUs (AMD EPYC).", "pydefect, finite-size charge corrections, 25 runs: 2 to 4 s each on 4 vCPUs, summing to 72 s.", "Its runs, timed or not, include those on the perfect crystal, and any on an element, but not those behind its hull of competing phases."]}}